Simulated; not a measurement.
{"formula": "PuB2C", "space_group": "R-3m", "property": "electric field gradients and quadrupole couplings", "method": {"name": "r²SCAN", "program": "dft", "known_error": "In our tests on 74 crystals, none a known magnet or with a U, 83 quadrupole couplings lay typically 10% from the measured ones, but small ones can be far off, and in four salts with nearly degenerate d orbitals Fe's Mössbauer splittings were mostly 1.6 to 3 times too large."}, "notes": ["The gradients are for atoms at rest. Vzz is the tensor's principal value of largest size. A coupling is the size of eQVzz/h, for the isotope's tabulated quadrupole moment Q (Stone, IAEA, INDC(NDS)-0833, 2021). A site's number counts its element's sites in the structure's order.", "Spin–orbit coupling is left out, which can move the gradients at and beside Pu. In our tests it moved some heavy elements' by next to nothing, and Bi's in Bi₂Se₃ by over half.", "The remaining notes are on the crystal's structure and ground state.", "A partly filled 5f shell has several states in r²SCAN, and a calculation can end in one that is up to 0.1 eV per atom above the lowest, with another gap and another ranking of the magnetic orders. In our tests, r²SCAN's volumes for metals with moments on plutonium ran from 6% too small to 10% too large.", "The ground state's moments on plutonium are the spins alone, without the orbital moments that spin–orbit coupling brings. The real moments on plutonium, and their order, may be quite different, and in many such metals they vanish.", "DFT can miss strong correlation in the 5f bands of plutonium, so the real states at the Fermi level may be quite different.", "r²SCAN can give a metal moments that are too large, or that the real one lacks, and can choose the wrong order."], "caution": "Some of these results are doubtful; see the notes after them.", "structure": {"cell": {"a": 6.586, "c": 11}, "sites": [["Pu", "3a", 0, 0, 0], ["Pu", "6c", 0, 0, 0.3105], ["B", "18g", 0.2738, 0, 0.5], ["C", "9d", 0.5, 0, 0.5]], "relaxed_in": "r²SCAN", "starting_structure": "a calculated one from the Materials Project"}, "values": {"sites": {"Pu1": {"Vzz_1e21_V_per_m2": null}, "Pu2": {"Vzz_1e21_V_per_m2": null}, "B": {"Vzz_1e21_V_per_m2": 1.1, "asymmetry": 0.89, "Vzz_axis": "along c", "isotope": "11B", "quadrupole_coupling_size_MHz": 1.08, "highest_NQR_line_MHz": 0.609}, "C": {"Vzz_1e21_V_per_m2": -2.6, "asymmetry": 0.92}}}, "ground_state": {"method": "r²SCAN", "program": "dft", "energy_above_hull_meV_per_atom": 0, "magnetic_order": "ferrimagnetic", "kind_of_order_is_decided_in_this_method": false}, "notes_on_the_results": {"notes": ["In 10²¹ V/m², Vzz comes out as −4.09 (asymmetry 0.00) at Pu1 and −16.5 (asymmetry 0.00) at Pu2. That isn't given as a value, since the f shell may be partly filled, and this calculation can't be relied on for which of its orbitals are filled.", "By Löwdin's projections, B's p orbital along the axis of Vzz holds 0.76 electrons, and the two across it 0.82 each on average. These counts move charge from anions to cations, so they compare only between sites with like neighbours, and to about 0.03 electron. In our tests an imbalance of under 0.2 electron followed the gradient poorly.", "At C, a coarser mesh of k-points may change the gradient by up to a quarter, or by 0.04 × 10²¹ V/m² where it is small.", "The gradients are those of the magnetic state, whose order, uneven filling of the orbitals or slight distortion can give a site a gradient or an asymmetry that the structure's symmetry forbids. Where it makes a site's atoms differ, the largest is given. Vzz runs from −16.5 to −14.0 at Pu2. An NQR line leaves out the hyperfine field of that order, which would split it.", "Where the asymmetry is near 1, Vzz's sign and axis say little.", "The remaining notes are on the crystal's structure and ground state.", "The magnetic order is undecided, since most of the net moment is that of Pu spins, alone or in chains or layers, on which the other spins' couplings largely cancel, and no order was obtained that differs only in that these alternate.", "In its magnetic order, a distortion shifts atoms by up to 0.01 Å, which is averaged out in the structure that is given."]}, "run_times": {"this_property": ["r²SCAN single point with electric field gradients, 2 runs (12 atoms, spin-polarised): 64 s (704 k-points) and 2.0 min (1,400 k-points) on 16 vCPUs (AMD EPYC).", "r²SCAN single point (12 atoms, 800 k-points, spin-polarised): 98 s on 16 vCPUs (AMD EPYC).", "Together these used 75 vCPU-minutes."]}}